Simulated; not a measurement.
{"formula": "SiO2", "space_group": "I-43m", "property": "refractive index and optical absorption", "method": {"name": "r²SCAN by independent particles, moved to HSE06's gap, without excitons, local fields, phonons or spin–orbit coupling", "program": "dft", "known_error": "In our tests on 54 crystals with direct gaps over 1.2 eV, it missed the refractive index measured below the gap by 3% on average, while Abbe numbers were about a quarter too high, and absorption near the edge was often only half the measured."}, "notes": ["The onsets share the error of HSE06's gap. In our tests on 19 crystals other than halides to which it gave over 6 eV, HSE06 missed the measured gap, mostly an edge of absorption, by 0.65 eV on average, and was usually too narrow.", "The remaining notes are on the crystal's structure and ground state.", "A crystal with this formula and space group has been made, but this one began from another, predicted structure, and needn't have the same arrangement of atoms.", "The gap in r²SCAN is typically 20 to 30% too narrow, by our tests."], "caution": "The crystal's structure or ground state is in some doubt; see the notes after the results.", "structure": {"cell": {"a": 8.773}, "sites": [["Si", "12d", 0.25, 0.5, 0], ["O", "24g", 0.1452, 0.1452, 0.4596]], "relaxed_in": "r²SCAN", "starting_structure": "a calculated one from the Open Quantum Materials Database"}, "values": {"refractive_index_at_long_wavelengths": 1.37, "electronic_permittivity": 1.89, "refractive_index_at_589_nm": 1.38, "abbe_number": 87, "onset_of_direct_absorption_at_1_per_μm_eV": 8.98, "onset_above_band_gap_eV": 1.49, "onset_of_direct_absorption_at_10_per_μm_eV": 9.56, "direct_absorption_at_589_nm_per_μm": 0, "efficiency_of_an_ideal_solar_cell_0.5_μm_thick_by_direct_absorption_percent": 0.0}, "measured": ["Measured on SiO2 (amorphous): electronic permittivity 2.13 (293 K, square of refractive index).", "Measured on SiO2 (phase not stated): electronic permittivity 2.3 (square of refractive index).", "Measured on SiO2 (amorphous, vitreous silica): refractive index 1.45.", "Measured on SiO2 (phase not stated): refractive index 1.54 (powder, filler pigment).", "Measured on SiO2 (quartz, P3121): refractive index 1.55 (average index)."], "ground_state": {"method": "r²SCAN", "program": "dft", "energy_above_hull_meV_per_atom": 16, "magnetic_order": "none"}, "notes_on_the_results": {"notes": ["Every transition is moved up by 0.98 eV, which makes the least direct gap 7.66 eV, as in HSE06. The band gap in HSE06 is 7.49 eV, and without phonons nothing is absorbed between the two.", "The transition across r²SCAN's least direct gap, at Γ, is forbidden or nearly so: its Kane energy 2|p|²/m is under 0.01 eV. The first transition at that point whose mean Kane energy is 1 eV or more lies 1.69 eV higher.", "Direct absorption that is under 1 per μm, but can still matter in a thick piece, begins at the least direct gap of 7.66 eV.", "Up to 15 eV, the mean ε₂, smoothed by 0.1 eV, has peaks of 3.9 at 11.8 eV and 1.7 at 14.8 eV.", "The remaining notes are on the crystal's structure and ground state.", "The crystal lies 16 meV per atom above another structure of this formula, a measured one (COD 9005017) in space group P3_221."]}, "run_times": {"this_property": ["HSE06 single point with band energies (18 atoms, 3×3×3 k-mesh, bands at 3 k-points): 19 s on 16 vCPUs (Intel Xeon).", "r²SCAN single point with independent-particle optics (18 atoms, 4×4×4 k-mesh, 125 bands, k·p interpolation between the k-points): 34 s on 4 vCPUs (Intel Xeon).", "r²SCAN single point with independent-particle optics (18 atoms, 4×4×4 k-mesh, 1 k-point for the optics, 48 empty bands): 16 s on 4 vCPUs (Intel Xeon).", "Together these used 8.4 vCPU-minutes."]}}